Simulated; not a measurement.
{"step": "H2* + Br* → HBr* + H*", "face": "ZrSi₂(021)", "about": "Part of a network of reactions for the thermal atomic layer deposition of ZrSi2 on itself. The slab was cut from the crystal at rev-vdW-DF2's lattice (a = 3.698, b = 14.789, c = 3.674 Å), and is 8.9 Å thick, with its lowest 56% of atoms held and Si outermost. In rev-vdW-DF2 it had the lowest surface energy, by only 2.8%, of 36 endings of 9 low-index faces that aren't polar, each in its smallest cell, at chemical potentials midway between those of the film's equilibria with its two neighbouring solids. In rev-vdW-DF2's tests of this slab with Cl, CO and an adatom, a finer k-mesh than the energies' moved an energy of adsorption by up to 0.02 eV (1.3%), a wider cell (where the site was the same) by 0.03 eV (2.3%), and more held layers by 0.10 eV (7.1%), where the percentages are of those energies' mean size. By rev-vdW-DF2's static energies this ending would take up more Si even at the film's Si-poor limit, so a lone fragment here binds to a face that would probably be partly covered.", "method": "Plane-wave PAW DFT in our DFT code. rev-vdW-DF2 made the structures and vibrations, from starts that learned potentials proposed, and r²SCAN+rVV10, optB88-vdW and RPBE are single points on those structures. optB88-vdW is close kin to rev-vdW-DF2, so their agreement shows little, and RPBE has no dispersion, so it binds large fragments too weakly. A star marks what is adsorbed. Each fragment is alone in its cell on a clean face, where a film that grows is crowded and rough. Energies are electronic, with no zero-point energy unless they say so. The slab is Zr18Si36, with its lowest 30 atoms held, in a cell of 0.92 nm² by 25 Å, with a dipole correction. Its k-mesh is 2×2 shifted for structures and 3×3 for energies, which are extrapolated from a Gaussian smearing of 0.2 eV. Each energy had a search for lower electronic states. rev-vdW-DF2's also tested for a magnet, and the other methods have spin only where it found one. Wavenumbers are with the slab held still, so by the reduced mass the stretch of a bond to one of its atoms is too low, by up to about half where that atom is much the lighter. Reactants and products are each at their lowest found, and apart, from runs that aren't among those timed here. For a metal complex that any cycle doses, a whole silane, H2, O2, O3 and N2O, that is only among the forms in which it lands from the gas. Atoms count as bonded within 1.22 times the sum of their covalent radii plus 0.1 Å, and hollows of different stacking aren't told apart.", "search": "The learned potential PET-MAD began 18 scans and 40 guesses with the bonds half made, and refined the lowest, which it also tried at 24 other places. Another learned potential climbed from 32 copies of the lowest tops. DFT tried 3 of the lowest paths, and a lower one may exist. Moves between sites and conformers are taken to be faster than the step. One calculator jumped between all these structures, which is the likely cause of any warning on its trajectory's energy.", "known_errors": ["Against 15 barriers of small molecules on Ru, Rh, Ir and NiAl, derived from measurements (three are those of functionals that match molecular beams, one of them RPBE), the mean absolute error was 0.41 eV (46% of the mean size) in rev-vdW-DF2, 0.50 (55%) in r²SCAN+rVV10, 0.35 (39%) in optB88-vdW and 0.16 (18%) in RPBE. On average rev-vdW-DF2 put the 7 from the gas 0.56 eV (77%) too low, the 5 splittings on the surface 0.29 eV (31%) too low and the 3 recombinations 0.28 eV (22%) too high. In rev-vdW-DF2, 29 differences between them of over 0.2 eV (0.87 on average) were 58% off, and 86% had the right sign. So rev-vdW-DF2 missed our pass mark (0.2 eV and 25%, with differences under 50% off and 85% right in sign). RPBE met it. Trends between faces are barely tested. No measured case had a halogen, a precursor or a large ligand, or was on Mo or a silicide.", "A random 162 steps were searched again on PET-MAD alone, about three times as hard and from another seed. In rev-vdW-DF2 its top was over 0.1 eV lower (about 14% of a typical barrier) in 24, and that much higher in 11. Only 10 of the lower ones were converged saddles that lead to the products, and those were at most 0.5 eV lower.", "As a test of the program alone, VASP made r²SCAN+rVV10 single points on the same structures for 1099 steps of smaller fragments without spin. Its barriers differed from our DFT code's by a mean 0.004 eV (0.6% of their mean size), and by at most 0.03."], "outcome": "The top is a saddle that was converged on DFT's forces, with a negative curvature along its mode. DFT relaxations from its two sides gave the structures before and after it. Those could stop at 0.05 eV/Å, so either may be a shelf and no true minimum.", "top_above_the_reactants_eV": {"rev-vdW-DF2": 1.37, "r²SCAN+rVV10": 1.42, "optB88-vdW": 1.36, "RPBE": 1.29, "range": "0.13 eV, 10% of their mean size (0.06 eV without RPBE)"}, "reaction_energy_eV": {"rev-vdW-DF2": 1.05, "r²SCAN+rVV10": 1.1, "optB88-vdW": 1.04, "RPBE": 0.96, "range": "0.14 eV, 13% of their mean size (0.06 eV without RPBE)", "signs": "agree"}, "rates": {"about": "By transition-state theory, at kT/h over the highest in free energy of the top and the two sides, with no tunnelling, diffusion or count of equivalent paths. Where two fragments meet, a constant is per site, and is to be multiplied by both coverages. The adsorbate's atoms vibrate harmonically on a rigid slab, with imaginary modes and those under 50 cm⁻¹ raised to that, which understates the entropy of what is loosely bound.", "°C": [200, 300, 400], "forward": {"rev-vdW-DF2_zero_point_change_to_the_top_eV": -0.08, "rev-vdW-DF2_prefactor_over_the_top_at_300_°C_per_s": "5.6e+12", "log10_rate_constant_per_s": {"rev-vdW-DF2": [-0.9, 1.5, 3.2], "r²SCAN+rVV10": [-1.5, 1.0, 2.7], "optB88-vdW": [-0.8, 1.5, 3.2], "RPBE": [-0.2, 2.1, 3.7], "range": [1.3, 1.1, 1.0], "range_without_RPBE": [0.7, 0.5, 0.5]}}, "backward": {"rev-vdW-DF2_zero_point_change_to_the_top_eV": -0.04, "rev-vdW-DF2_prefactor_over_the_top_at_300_°C_per_s": "2.4e+12", "log10_rate_constant_per_s": {"rev-vdW-DF2": [9.4, 10.0, 10.3], "r²SCAN+rVV10": [9.3, 9.9, 10.3], "optB88-vdW": [9.5, 10.0, 10.4], "RPBE": [9.3, 9.8, 10.2], "range": [0.2, 0.2, 0.2], "range_without_RPBE": [0.2, 0.1, 0.1]}}}, "in_rev-vdW-DF2": {"apart": {"H2*": "H to 1 Zr (×2)", "Br*": "Br to 1 Si and 1 Zr", "HBr*": "Br to 1 Zr", "H*": "H to 1 Si and 1 Zr"}, "along_the_path": {"before": {"eV_against_the_top_on_the_structures_mesh": -1.26, "parting_H1–H2_Å": 0.75, "forming_H1–Br3_Å": 3.53, "bonded": "Br to 1 Si and 1 Zr"}, "top": {"eV_against_the_top_on_the_structures_mesh": 0.0, "parting_H1–H2_Å": 0.91, "forming_H1–Br3_Å": 1.82, "bonded": "H to 1 Si; Br to 1 Zr"}, "after": {"eV_against_the_top_on_the_structures_mesh": -0.01, "parting_H1–H2_Å": 1.17, "forming_H1–Br3_Å": 1.55, "bonded": "H to 1 Si; Br to 1 Zr"}}, "at_the_top": {"bonds_to_the_slab_Å": {"H2–Si(s)": [1.71], "Br3–Zr(s)": [2.8]}, "own_bonds_Å": {"H1–H2": 0.91, "H1–Br3": 1.82}, "bader_charge_e": -0.65, "bader_charges_e": {"H1": 0.2, "H2": -0.36, "Br3": -0.49}, "work_function_eV": {"clean": 4.95, "with_it": 5.04}, "d_band_centre_of_the_bonded_atoms_when_clean_eV": 1.3, "largest_move_of_a_slab_atom_Å": 0.31, "wavenumbers_cm-1": "49i 33 89 204 276 596 745 1297 2089", "structure_Å": "H1 0.00 0.00 1.39; H2 0.70 -0.47 1.04; Br3 -1.47 0.98 1.84; Si(s) 0.56 -0.37 -0.66; Zr(s) -1.78 1.19 -0.94"}}, "run_times": ["a search for a fragment's poses with the learned potential PET-MAD (56 atoms): 111 s on 16 vCPUs (AMD EPYC).", "a search for a step's saddles with the learned potential PET-MAD (57 atoms): 492 s on 16 vCPUs (Intel Xeon).", "rev-vdW-DF2 search for a saddle and its ends in our DFT code, with the learned potential PET-MAD choosing the steps, 2 runs (57 atoms): 189 to 699 s each on 16 vCPUs (AMD EPYC, Intel Xeon).", "rev-vdW-DF2 relaxation of a slab in our DFT code (54 atoms): 18 s on 16 vCPUs (AMD EPYC).", "rev-vdW-DF2 single point on a slab in our DFT code, with a search for lower electronic states, 3 runs (54 to 57 atoms): 11 to 97 s each on 16 vCPUs (AMD EPYC).", "r²SCAN+rVV10 single point on a slab in our DFT code, with a search for lower electronic states, 2 runs (54 to 57 atoms): 74 to 105 s each on 16 vCPUs (AMD EPYC, Intel Xeon).", "optB88-vdW single point on a slab in our DFT code, with a search for lower electronic states, 2 runs (54 to 57 atoms): 35 to 50 s each on 16 vCPUs (Intel Xeon).", "RPBE single point on a slab in our DFT code, with a search for lower electronic states, 2 runs (54 to 57 atoms): 16 to 37 s each on 16 vCPUs (AMD EPYC, Intel Xeon).", "searches for saddles and their ends with a learned potential, and not DFT (57 atoms): 18 s on one shared H100.", "rev-vdW-DF2 force constants of an adsorbate by finite differences in our DFT code (57 atoms): 190 s on 16 vCPUs (Intel Xeon)."]}